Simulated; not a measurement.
{"formula": "Mg5Ag6Al", "space_group": "Immm", "property": "relaxed structure and formation energy", "method": {"name": "r²SCAN", "program": "dft", "known_error": "On alloys and other crystals with few anions or none in our tests, it missed measured formation enthalpies by 0.05 eV per atom and volumes by 1.5% on average. Its competing phases and elements may have used any of our builds. Put on one zero, their energies agreed within 0.13 meV per atom in nine of ten, but about one magnetic run in fifty ended in another state."}, "notes": ["A learned potential took the relaxation's first steps, and DFT finished it. No distortion of lower symmetry was looked for, except any that an order of spins or orbitals brings, so the crystal may be unstable against one.", "The hull is built from a list of measured and predicted phases of these elements, in the same method. Most of those were relaxed by a learned potential and then loosely by DFT, which in a few left the potential's cell as it was.", "In our tests the cohesive energies of 22 transition metals missed by 0.4 eV per atom on average, and a compound carries its elements' errors in proportion.", "The states at the Fermi level are averaged over about 0.1 eV.", "A label such as Mg1 counts that element's sites, in the structure's order.", "The formation energy is relative to hcp Mg, fcc Ag and fcc Al.", "Our list of phases has no other structure of this formula, so none was compared."], "values": {"formation_energy_eV_per_atom": -0.197, "energy_above_hull_meV_per_atom": 0, "cohesive_energy_eV_per_atom": 2.64, "band_gap_eV": 0.0, "states_at_fermi_level_per_eV_per_atom": 0.26, "unenhanced_sommerfeld_coefficient_mJ_per_K2_per_mol_of_atoms": 0.6, "density_g_per_cm3": 6.25, "volume_Å3_per_atom": 17.63, "magnetic_order": "none", "dimensions_of_bonding": 3, "is_polar": false, "nearest_neighbours_Å": {"Ag–Al": 2.75, "Mg–Ag": 2.81}, "neighbours": {"Mg1": "8 Ag (4 at 2.81 and 4 at 2.90 Å) and 4 Mg at 3.24 Å", "Mg2": "8 Ag (4 at 2.82, 2 at 2.84 and 2 at 2.86 Å), 4 Mg (2 at 3.22 and 2 at 3.33 Å) and 2 Al at 3.31 Å", "Mg3": "8 Ag (4 at 2.87 and 4 at 2.88 Å) and 6 Mg (2 at 3.22, 2 at 3.24 and 2 at 3.33 Å)", "Ag1": "2 Al at 2.79 Å, 6 Mg (2 at 2.84, 2 at 2.88 and 2 at 2.90 Å) and 5 Ag (1 at 3.13 and 4 at 3.21 Å)", "Ag2": "1 Al at 2.75 Å, 7 Mg at 2.81 to 2.88 Å and 3 Ag (2 at 3.21 and 1 at 3.22 Å)", "Al": "8 Ag (4 at 2.75 and 4 at 2.79 Å) [cube]"}, "lowest_mixture_of_other_formulas": [{"formula": "Mg3Ag4Al", "space_group": "I4/mmm", "share_of_atoms": 0.667, "formation_energy_eV_per_atom": -0.187, "structure_is_from": "Alexandria"}, {"formula": "MgAg", "space_group": "Pm-3m", "share_of_atoms": 0.333, "formation_energy_eV_per_atom": -0.211, "structure_is_from": "the Materials Project"}], "energy_above_that_mixture_meV_per_atom": -2}, "structure": {"cell": {"a": 4.611, "b": 6.65, "c": 13.796}, "sites": [["Mg", "2a", 0, 0, 0], ["Mg", "4i", 0, 0, 0.328], ["Mg", "4j", 0.5, 0, 0.165], ["Ag", "4h", 0, 0.235, 0.5], ["Ag", "8l", 0, 0.2578, 0.1617], ["Al", "2d", 0.5, 0, 0.5]], "relaxed_in": "r²SCAN", "before_relaxation": {"source": "a calculated one from the Alexandria database", "space_group": "Immm", "cell": {"a": 4.646, "b": 6.759, "c": 13.842}, "sites": [["Mg", "2a", 0, 0, 0], ["Mg", "4i", 0, 0, 0.3281], ["Mg", "4j", 0.5, 0, 0.1644], ["Ag", "4h", 0, 0.2347, 0.5], ["Ag", "8l", 0, 0.2577, 0.1623], ["Al", "2d", 0.5, 0, 0.5]]}}, "notes_on_the_results": {"notes": ["The relaxed crystal is itself among the listed phases, one from Alexandria.", "No lower state came from starting with parallel spins."]}, "run_times": {"relaxation_and_ground_state": ["The learned potential PET-MAD, first guess at the structure, which DFT may not use (12 atoms): 13 s on 4 vCPUs (AMD EPYC).", "r²SCAN single point, 4 runs (12 atoms): from 9 s (144 k-points, light settings) to 17 s (144 k-points, spin-polarised, light settings) on 4 vCPUs (AMD EPYC), summing to 54 s.", "r²SCAN single point (12 atoms, 432 k-points): 9 s on 16 vCPUs (AMD EPYC).", "r²SCAN relaxation, 2 runs (12 atoms): 11 s (200 k-points, 5 steps) and 12 s (432 k-points, 4 steps) on 16 vCPUs (AMD EPYC).", "r²SCAN single point with band energies (12 atoms, 192 k-points, bands at 175 k-points): 28 s on 16 vCPUs (Intel Xeon).", "Together these used 20 vCPU-minutes."]}}